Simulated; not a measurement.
{"material": "amorphous Si₄₇Y₃₁Al₂₂ oxide", "nominal_atomic_percent": {"Al": 8.04, "O": 63.44, "Si": 17.18, "Y": 11.33}, "how_its_cells_were_made": "The learned potential PET-MAD-S 1.6 cooled 6 melts of about 101 atoms (starting temperature 3600 to 4300 K) at 79 to 94 K/ps, with its pressure corrected to DFT's, to 45% of their starting temperature, and then to 300 K in a few ps. VASP, in r²SCAN+rVV10 without spin, then relaxed each glass's atoms and volume at 0 K. Springs kept the hot anions from pairing. So fast a quench leaves more disorder than a real glass has, and the composition may really crystallise or unmix.", "cell": "Number 2 of 6. One cell's values scatter about the glass's.", "atoms_in_the_cell": {"Al": 8, "O": 61, "Si": 17, "Y": 10}, "structure": {"method": "A learned potential's quench, last relaxed in r²SCAN+rVV10 by our DFT code.", "cubic_cell_side_angstrom": 10.723, "positions_angstrom": {"Al": [[5.56, 9.14, 4.43], [7.98, 6.01, 1.77], [1.54, 7.15, 4.49], [10.06, 6.42, 5.66], [8.16, 9.4, 1.58], [9.25, 9.98, 9.34], [3.24, 10.39, 6.65], [2.83, 10.08, 0.67]], "O": [[4.83, 6.69, 0.92], [8.29, 2.31, 10.49], [0.61, 5.64, 4.69], [6.85, 10.27, 4.64], [6.74, 6.69, 7.65], [3.25, 1.77, 4.03], [1.26, 1.12, 7.78], [4.17, 0.77, 7.64], [1.9, 0.07, 5.48], [7.39, 4.6, 0.87], [5.95, 7.48, 4.94], [2.48, 8.31, 0.52], [8.44, 1.49, 4.65], [1.1, 10.0, 1.43], [8.25, 2.32, 2.13], [1.29, 2.65, 5.66], [6.69, 10.39, 1.63], [9.76, 5.54, 1.71], [8.67, 8.57, 8.49], [4.59, 4.27, 9.09], [9.09, 10.15, 0.31], [8.59, 6.9, 4.89], [3.99, 0.35, 1.65], [2.96, 2.92, 0.36], [1.2, 7.67, 2.83], [0.27, 3.53, 8.02], [2.21, 5.77, 8.24], [5.79, 2.49, 0.76], [0.6, 1.54, 3.52], [2.52, 4.4, 2.4], [8.69, 0.7, 8.39], [4.7, 9.28, 0.22], [1.36, 5.27, 0.21], [0.32, 9.78, 8.94], [9.64, 5.62, 7.12], [2.6, 0.22, 9.88], [4.38, 5.34, 6.84], [6.78, 5.94, 3.12], [9.83, 5.37, 9.71], [0.19, 1.37, 10.19], [6.21, 9.21, 7.66], [4.14, 7.48, 9.11], [6.61, 7.86, 9.95], [9.23, 10.02, 5.66], [6.46, 2.04, 8.59], [5.68, 2.87, 6.21], [0.14, 7.51, 0.3], [3.24, 7.2, 4.75], [8.47, 3.56, 8.24], [0.47, 3.15, 1.42], [8.06, 7.71, 1.61], [4.52, 4.42, 4.02], [6.43, 2.93, 3.73], [4.9, 8.88, 2.85], [2.81, 3.22, 7.79], [9.01, 10.21, 2.95], [2.53, 8.96, 7.4], [0.45, 7.81, 5.76], [6.72, 5.01, 5.48], [4.54, 9.75, 5.67], [8.96, 3.96, 4.07]], "Si": [[7.12, 8.08, 8.4], [5.2, 9.95, 1.64], [1.09, 8.34, 1.41], [8.05, 2.73, 3.71], [5.07, 7.7, 10.43], [8.05, 2.07, 8.93], [10.56, 5.86, 0.36], [1.38, 2.69, 7.27], [9.8, 4.58, 8.29], [7.13, 6.37, 4.64], [8.44, 10.59, 4.42], [7.32, 3.01, 0.89], [1.8, 1.43, 4.57], [1.11, 0.49, 9.3], [5.69, 3.81, 4.92], [3.43, 4.76, 8.02], [1.84, 3.9, 0.99]], "Y": [[1.97, 7.67, 9.13], [0.29, 9.72, 6.62], [10.25, 1.05, 1.5], [4.4, 6.42, 3.01], [4.49, 7.57, 6.8], [4.19, 2.74, 2.4], [6.12, 0.53, 6.78], [4.34, 2.09, 9.52], [0.32, 3.91, 3.51], [6.35, 4.55, 7.72]]}}, "density": {"method": "The volume that VASP's r²SCAN+rVV10 gave after the learned potential's quench.", "known_error": "It was 4% from the measured density (root mean square) in 45 oxide glasses and dense films.", "g_per_cm3": 3.45}, "thermal_conductivity": {"method": "Calculated by the harmonic theory of Allen and Feldman, in r²SCAN+rVV10 without spin, by our plane-wave PAW DFT code. That relaxed the cell's atoms again at its volume, to 0.003 eV/Å, and found its force constants by perturbation theory, at 500 eV and Γ. They were interpolated to 4×4×4 wavevectors, with the long-ranged forces of the Born charges. A mode's diffusivity sums its couplings to the others by the heat flux, and we gave that sum's delta function a Gaussian's standard deviation of 1.4 meV, which is four spacings of the lower half of the modes. The modes have Bose–Einstein statistics, and the structure is frozen at every temperature. Anharmonicity, the long free paths of sound waves, any electrons' heat and a film's interfaces are left out.", "known_error": "It usually reads low, and it failed its check on films. For about 55 bulk oxide glasses at room temperature, it gave a median 0.8 of the measured value, and 0.65 to 1.1 for eight in ten. About a quarter of those were measured as diffusivities, which we multiplied by our own heat capacities. For 19 oxide and nitride films the median was 0.8 too, but that range was 0.5 to 1.6, and it predicted the changes between one laboratory's films no better than assuming none. In–Zn and In–Ga–Zn oxides read 0.45 to 0.75, and no oxide of Hf or Zr could be checked. Other temperatures are nearly unchecked, and the cold values can be much lower still, as Si₃N₄'s was at 100 K.", "at_300_k_w_per_m_k": 0.83, "along_x_y_and_z_at_300_k_w_per_m_k": [0.787, 0.822, 0.88], "by_temperature_w_per_m_k": {"100 K": 0.421, "150 K": 0.582, "200 K": 0.692, "250 K": 0.771, "300 K": 0.83, "400 K": 0.907, "500 K": 0.954, "600 K": 0.984}}, "dielectric_response": {"method": "Perturbation theory in r²SCAN+rVV10 by our DFT code, on a shifted 2×2×2 mesh, with the ions' part from the harmonic modes at Γ. One soft mode can dominate that part in a cell.", "known_error": "These weren't themselves checked against measurements. In 356 oxide cells both constants were a median 2% above those of a method in VASP, whose static constant erred by about 25% against measured oxides. That one was 1.6 to 1.8 times too high for five of nine films with much La or Zr, and only 0.4 to 0.6 of the four highest measured constants, those of Nb₂O₅, SrTa₂O₆, LaLuO₃ and a bismuth borate.", "electronic_dielectric_constant": 2.85, "static_dielectric_constant": 9.61, "mean_born_charges_e": {"Al": 2.74, "O": -1.85, "Si": 3.21, "Y": 3.65}}, "run_times": ["r²SCAN+rVV10 relaxation, perturbation theory with a field and Allen–Feldman sums in our DFT code (96 atoms): 459 s on 16 vCPUs (AMD EPYC)."]}